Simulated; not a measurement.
{"formula": "KInSnCl6", "space_group": "P312", "property": "electric field gradients and quadrupole couplings", "method": {"name": "r²SCAN+rVV10", "program": "dft", "known_error": "In our tests on 74 crystals, 83 quadrupole couplings of various elements lay typically 10% from the measured ones, and within 25% four times in five, though small ones can be far off."}, "notes": ["The gradients are for atoms at rest. Vzz is the tensor's principal value of largest size. A coupling is the size of eQVzz/h, for the isotope's tabulated quadrupole moment Q (Stone, IAEA, INDC(NDS)-0833, 2021).", "Spin–orbit coupling is left out, which can move the gradients at and beside In and Sn. In our tests it moved some heavy elements' by next to nothing, and Bi's in Bi₂Se₃ by over half.", "The remaining notes are on the crystal's structure and ground state.", "The gap of a halide in r²SCAN+rVV10 is typically 25 to 35% too narrow, by our tests."], "caution": "Some of these results are doubtful; see the notes after them.", "values": {"sites": {"K": {"Vzz_1e21_V_per_m2": -0.06, "asymmetry": 0.0, "isotope": "39K", "quadrupole_coupling_size_MHz": 0.088, "highest_NQR_line_MHz": 0.044}, "In": {"Vzz_1e21_V_per_m2": 0.073, "asymmetry": 0.0, "isotope": "115In", "quadrupole_coupling_size_MHz": 1.37, "highest_NQR_line_MHz": 0.228}, "Sn": {"Vzz_1e21_V_per_m2": 2.68, "asymmetry": 0.0}, "Cl": {"Vzz_1e21_V_per_m2": 9.76, "asymmetry": 0.85, "Vzz_axis": "towards a neighbouring In", "isotope": "35Cl", "quadrupole_coupling_size_MHz": 19.3, "highest_NQR_line_MHz": 10.7}}}, "structure": {"cell": {"a": 7.033, "c": 6.395}, "sites": [["K", "1a", 0, 0, 0], ["In", "1d", "1/3", "2/3", 0.5], ["Sn", "1f", "2/3", "1/3", 0.5], ["Cl", "6l", 0.0331, 0.3814, 0.2698]], "relaxed_in": "r²SCAN+rVV10", "starting_structure": "a calculated one from the Alexandria database"}, "ground_state": {"method": "r²SCAN+rVV10", "program": "dft", "energy_above_hull_meV_per_atom": 38, "magnetic_order": "none"}, "notes_on_the_results": {"notes": ["By Löwdin's projections, Cl's p orbital along the axis of Vzz holds 1.72 electrons, and the two across it 1.88 each on average. These counts move charge from anions to cations, so they compare only between sites with like neighbours, and to about 0.03 electron. In our tests an imbalance of under 0.2 electron followed the gradient poorly.", "Where the asymmetry is near 1, Vzz's sign and axis say little."]}, "run_times": {"this_property": ["r²SCAN+rVV10 single point with electric field gradients (9 atoms, 150 k-points): 36 s on 4 vCPUs (Intel Xeon).", "r²SCAN+rVV10 single point (9 atoms, 150 k-points): 26 s on 4 vCPUs (Intel Xeon).", "Together these used 4.1 vCPU-minutes."]}}